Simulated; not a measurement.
{"formula": "MnPd4Ag", "space_group": "Pmmm", "property": "plasma frequency and Fermi velocity", "method": {"name": "r²SCAN", "program": "The DFT code and BoltzTraP2 26.3.1", "known_error": "In our tests on 28 metals, its plasma frequencies missed the measured ones by 13% in the median and were mostly too high, most of all in the magnets Fe and FeSn, at 1.7 and 2.6 times the measured."}, "notes": ["BoltzTraP2 interpolated the bands from 1313 irreducible k-points. The sums over the Fermi surface are at 300 K, without spin–orbit coupling. The plasma frequency is Drude's, unscreened. All electrons are taken to have one mean free path λ, which isn't calculated. Correlations that make electrons heavier are left out.", "These are the figures of the magnetic order that is given, and can change much with that order.", "The remaining notes are on the crystal's structure and ground state.", "r²SCAN can give a metal moments that are too large, or that the real one lacks, and can choose the wrong order."], "structure": {"cell": {"a": 2.812, "b": 3.873, "c": 8.418}, "sites": [["Mn", "1a", 0, 0, 0], ["Pd", "2q", 0, 0, 0.3265], ["Pd", "2t", 0.5, 0.5, 0.1601], ["Ag", "1h", 0.5, 0.5, 0.5]], "relaxed_in": "r²SCAN", "starting_structure": "a calculated one from the Alexandria database"}, "values": {"plasma_frequency_eV": 4.46, "rms_fermi_velocity_1e5_m_per_s": 5.64, "resistivity_times_mean_free_path_1e-16_ohm_m2": 15.5, "lowest_plasma_frequency_eV": 3.78, "highest_plasma_frequency_eV": 5.13, "resistivity_times_mean_free_path_along_best_axis_1e-16_ohm_m2": 13.2, "resistivity_times_mean_free_path_along_worst_axis_1e-16_ohm_m2": 19.6}, "ground_state": {"method": "r²SCAN", "program": "dft", "energy_above_hull_meV_per_atom": 37, "magnetic_order": "antiferromagnetic"}, "notes_on_the_results": {"notes": ["The plasma frequency is 5.13 eV along a, 4.37 along c and 3.78 along b, with a root mean square of 4.46. On their own k-mesh, these sums have 0.37 states per eV and atom at the Fermi level.", "The resistivity times λ is 13.2 × 10⁻¹⁶ Ω m² along a, 15.0 along c and 19.6 along b, with a harmonic mean of 15.5."]}, "run_times": {"this_property": ["r²SCAN single point with band energies, 11 runs (12 atoms, 486 k-points, spin-polarised): from 17 s (bands at 79 k-points) to 88 s (bands at 328 k-points) on 16 vCPUs, summing to 9.8 min.", "BoltzTraP2, band interpolation and Boltzmann transport, 4 runs (12 atoms, 22 bands): from 10 s (79 irreducible k-points) to 23 s (1,313 irreducible k-points) on 4 vCPUs (Intel Xeon), summing to 65 s.", "Together these used 2.7 vCPU-hours."]}}